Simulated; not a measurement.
{"formula": "NaLiRuO3", "space_group": "C2/m", "property": "magnetic ground state among collinear orders", "method": {"name": "r²SCAN", "program": "dft", "known_error": "On insulators without a U in our tests, it told rightly whether a magnet has a net moment or is an antiferromagnet in 124 of 135, missed measured ordered moments by 0.4 μB on average, and gave an order to 9 of 22 that really have none. Its competing phases and elements may have used any of our builds. Put on one zero, their energies agreed within 0.13 meV per atom in nine of ten, but about one magnetic run in fifty ended in another state."}, "notes": ["The moments are spins alone, and a site's is that within a sphere whose radius is about 0.4 of its atom's shortest bond. That holds only a third to three quarters of a 4d or 5d ion's spin.", "A label such as O2 counts that element's sites, in the structure's order."], "caution": "Some of these results are doubtful; see the notes after them.", "structure": {"cell": {"a": 5.217, "b": 9.211, "c": 5.326, "beta": 107.59}, "sites": [["Na", "4g", 0, 0.3419, 0], ["Li", "2a", 0, 0, 0], ["Li", "2d", 0, 0.5, 0.5], ["Ru", "4h", 0, 0.1651, 0.5], ["O", "4i", 0.2027, 0, 0.7221], ["O", "8j", 0.2487, 0.329, 0.7081]], "relaxed_in": "r²SCAN", "starting_structure": "a calculated one, made by putting other elements into a structure from the Materials Project or the Crystallography Open Database and relaxing it with the learned potential PET-OMat"}, "values": {"magnetic_order": "antiferromagnetic", "kind_of_order_is_decided_in_this_method": true, "net_moment_μB_per_formula_unit": 0.0, "site_moments_μB": {"Ru": [1.12, -1.12], "O2": [0.17, -0.17]}, "list_of_orders": [{"order": "the ground state's order (spins opposed in 1/3 of the Ru–Ru pairs at 3.04 Å, all at 5.29 Å and none at 5.33 Å)", "energy_meV_per_magnetic_atom": -10.6}, {"order": "spins opposed in 1/3 of the Ru–Ru pairs at 3.04 Å, all at 5.29 Å and all at 5.33 Å", "energy_meV_per_magnetic_atom": -10.5}, {"order": "parallel spins", "energy_meV_per_magnetic_atom": 0}, {"order": "spins opposed in none of the Ru–Ru pairs at 3.04 Å, none at 5.29 Å and all at 5.33 Å", "energy_meV_per_magnetic_atom": 0.0}, {"order": "spins opposed in all of the Ru–Ru pairs at 3.04 Å, none at 5.29 Å and none at 5.33 Å", "energy_meV_per_magnetic_atom": 60}]}, "ground_state": {"method": "r²SCAN", "program": "dft", "energy_above_hull_meV_per_atom": 6}, "notes_on_the_results": {"notes": ["By their coarse meshes of k-points, the list's energies can be several meV off.", "Spins are opposed in 1/3 of the Ru–Ru pairs at 3.04 Å. The spins form (010) layers 1.6 to 3.0 Å apart, two up and two down.", "This is the lowest state found from 23 collinear starts. The list's distances and energies, per Ru, are from rougher runs with fewer k-points, on one structure close to the final one. With the two compared states relaxed and with the full k-points, this state lies 9.9 meV per Ru below parallel spins. The list leaves out further states, from +75 up.", "Without a U, the gap in r²SCAN of a compound with moments on an open d shell can be several times too narrow.", "The ground state leaves out spin–orbit coupling, which is strong on Ru, and can change or remove the moments, and with them the order and any gap."]}}